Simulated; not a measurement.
{"formula": "CsLaCdBr6", "space_group": "P-31c", "property": "effective masses", "method": {"name": "r²SCAN+rVV10 without spin–orbit coupling or phonons, as the bare bands' conductivity masses, averaged over each edge's carriers at 300 K", "program": "The DFT code and BoltzTraP2 26.3.1", "known_error": "We have no test on bands as narrow as its holes', whose masses depend strongly on the functional, and whose real carriers often hop as small polarons, while in our tests the electrons' masses of 12 semiconductors were 8% off HSE06's."}, "notes": ["A carrier's mass is the harmonic mean over directions.", "The distance to the next band is the least at one k-point, among the states within 0.1 eV of the edge.", "Spin–orbit coupling splits a degenerate valence top, and can make the holes' density-of-states mass lighter.", "The remaining notes are on the crystal's structure and ground state.", "The gap of a halide in r²SCAN+rVV10 is typically 25 to 35% too narrow, by our tests."], "structure": {"cell": {"a": 7.43, "c": 15.386}, "sites": [["Cs", "2b", 0, 0, 0], ["La", "2c", "1/3", "2/3", 0.25], ["Cd", "2d", "2/3", "1/3", 0.25], ["Br", "12i", 0.0164, 0.3865, 0.6414]], "relaxed_in": "r²SCAN+rVV10", "starting_structure": "a calculated one from the Alexandria database"}, "values": {"electron_mass_mₑ": 1.2, "electron_masses_by_direction_mₑ": {"in the ab plane": 0.85, "along c": 4.8}, "electron_density_of_states_mass_mₑ": 1.2, "effective_density_of_conduction_states_at_300_K_per_cm3": 3.3e+19, "conduction_bottom_at": "Γ", "distance_to_the_next_conduction_band_eV": 0.0, "hole_mass_mₑ": 10, "hole_masses_by_direction_mₑ": {"in the ab plane": 8.4, "along c": 17}, "hole_density_of_states_mass_mₑ": 10, "effective_density_of_valence_states_at_300_K_per_cm3": 8.1e+20, "valence_top_at": "Γ", "distance_to_the_next_valence_band_eV": 0.0}, "ground_state": {"method": "r²SCAN+rVV10", "program": "dft", "energy_above_hull_meV_per_atom": 84, "magnetic_order": "none"}, "notes_on_the_results": {"notes": ["Two bands meet at the valence top, to within 5 meV."]}, "run_times": {"this_property": ["r²SCAN+rVV10 single point with band energies, 5 runs (18 atoms, 18 k-points): from 8 s (bands at 12 k-points) to 1.7 min (bands at 320 k-points) on 16 vCPUs (Intel Xeon), summing to 4.0 min.", "BoltzTraP2, band interpolation and Boltzmann transport (18 atoms, 19 bands, 123 irreducible k-points): 4 s on 4 vCPUs (Intel Xeon).", "Together these used 65 vCPU-minutes."]}}